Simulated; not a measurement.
{"formula": "K2Ni2CrSe4", "space_group": "C2/m", "property": "orbital make-up of the electronic states", "method": {"name": "r²SCAN, with Löwdin's projections of the states", "program": "our DFT code", "known_error": "In our tests on 61 crystals, our DFT code and VASP agreed within 0.05 eV on a centre and 1 point on a share nine times in ten, but another choice of orbitals often changes a share by 10 to 60% of itself, and typically moves a centre by 0.1 eV, or by 0.3 for an early metal's d and 0.7 for a metal's p."}, "notes": ["Our DFT code projects the states on free atoms' orbitals, made orthogonal by Löwdin's method, and our own script averages over energy, so counts and shares are approximate.", "A shell's centre is the mean energy of the middle 80% of its filled states, over all its element's atoms, and its marks are the means around their 10% and 90% points. Its count includes its share of the bonds, so a formally empty shell has one too.", "Energies are from the Fermi level, and states are counted down to −12 eV, or −17 for K 3p, Cr 3d and Se 4p. A shell may have gaps between its marks, so its centre is a mean and needn't be a level. Weight in a distant band can pull a mark far out, and the centre too.", "Densities of states are of both spins, and are converged to about 5%, except beside narrow peaks and in dips. Those at the Fermi level are averaged over about 0.1 eV, so beside a steep edge they take in its tail.", "The empty d shell of K isn't projected on, though those of Ca, Sr and Ba are. So the other atoms' figures take in part of that weight, and can read up to about a fifth higher than they would beside one of those three.", "The rest of the states lies in shells that aren't named, such as most elements' outer s, or in no orbital, as between the atoms. Most metals' empty p shells aren't projected on, so their neighbours' counts and shares take in part of that weight.", "These states are calculated without spin–orbit coupling, which would split Se 4p.", "The remaining notes are on the crystal's structure and ground state.", "r²SCAN can give a metal moments that are too large, or that the real one lacks, and can choose the wrong order."], "values": {"filled_shells": {"K 3p": {"electrons_per_atom": 6.0, "centre_eV": -14.65, "lower_mark_eV": -14.9, "upper_mark_eV": -14.3}, "Ni 3d": {"electrons_per_atom": 8.7, "centre_eV": -2.27, "lower_mark_eV": -4.2, "upper_mark_eV": -0.8}, "Cr 3d": {"electrons_per_atom": 4.7, "centre_eV": -2.39, "lower_mark_eV": -4.6, "upper_mark_eV": -1.2}, "Se 4p": {"electrons_per_atom": 4.9, "centre_eV": -3.28, "lower_mark_eV": -5.2, "upper_mark_eV": -1.0}}, "states_at_the_fermi_level_per_eV_per_atom": 0.27, "mean_states_per_eV_per_atom_in_ranges_from_the_fermi_level": {"−1.5 to 0 eV": 0.73, "−0.3 to 0 eV": 0.3, "0 to 0.3 eV": 0.37, "0 to 1.5 eV": 0.34}, "shares_at_the_fermi_level_percent": {"Ni 3d": 50, "Se 4p": 37, "Cr 3d": 8, "the rest": 5}, "states_at_the_fermi_level_per_eV_per_atom_of_its_element": {"Ni 3d": 0.59, "Cr 3d": 0.19, "Se 4p": 0.22}}, "structure": {"cell": {"a": 14.701, "b": 3.79, "c": 7.677, "beta": 110.58}, "sites": [["K", "4i", 0.1287, 0, 0.5542], ["Ni", "4i", 0.3072, 0, 0.0105], ["Cr", "2a", 0, 0, 0], ["Se", "4i", 0.1903, 0, 0.1781], ["Se", "4i", 0.4764, 0, 0.2076]], "relaxed_in": "r²SCAN", "starting_structure": "a calculated one from the Alexandria database"}, "ground_state": {"method": "r²SCAN", "program": "our DFT code", "energy_above_hull_meV_per_atom": 43, "magnetic_order": "antiferromagnetic"}, "notes_on_the_results": {"notes": ["Within 1.5 eV of the Fermi level the density of states, per eV and atom and averaged over about 0.1 eV, is highest (1.60) at −1.10 eV. It stays above half of that from −1.28 to −0.83 eV. Within 1.5 eV of the Fermi level it is lowest (0.12) at +1.00 eV."]}, "run_times": {"this_property": ["Our DFT code, r²SCAN single point with density of states (18 atoms, 10×10×10 k-mesh, 18×18×18 k-mesh for the density of states, spin-polarised): 17 min on 16 vCPUs (AMD EPYC)."]}}